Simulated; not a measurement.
{"formula": "Pt(SO4)2", "space_group": "P2_1/c", "property": "effective masses", "method": {"name": "r²SCAN+rVV10 without spin–orbit coupling or phonons, as the bare bands' conductivity masses, averaged over each edge's carriers at 300 K", "program": "The DFT code and BoltzTraP2 26.3.1"}, "notes": ["The layers lie in the bc plane.", "A carrier's mass is the harmonic mean over directions.", "The distance to the next band is the least at one k-point, among the states within 0.1 eV of the edge.", "A density-of-states mass is that of one band with both spins which would hold as many carriers.", "Spin–orbit coupling on its heavy atoms can change the masses markedly.", "The moments are held in their order, which a real crystal may have lost at 300 K. Another order, even of nearly the same energy, can halve or double a heavy mass.", "Coordinates of k are in the reciprocal axes of the conventional cell.", "The remaining notes are on the crystal's structure and ground state.", "A real form can lie above another if it is made at high pressure or temperature. DFT can also misrank two forms, as r²SCAN puts rutile above anatase, and hcp Co above bcc.", "r²SCAN+rVV10 can choose the wrong magnetic order, or give one to a crystal that really has none."], "caution": "Some of these results are doubtful; see the notes after them.", "structure": {"cell": {"a": 8.933, "b": 7.949, "c": 9.212, "beta": 119.02}, "sites": [["Pt", "4e", 0.0398, 0.0533, 0.141], ["S", "4e", 0.2215, 0.2326, 0.9719], ["S", "4e", 0.2738, 0.7302, 0.6349], ["O", "4e", 0.0912, 0.1329, 0.3861], ["O", "4e", 0.1156, 0.744, 0.4578], ["O", "4e", 0.1493, 0.0759, 0.8592], ["O", "4e", 0.2087, 0.6284, 0.7399], ["O", "4e", 0.2222, 0.1957, 0.1347], ["O", "4e", 0.3144, 0.604, 0.1995], ["O", "4e", 0.3881, 0.2312, 0.4998], ["O", "4e", 0.4016, 0.6264, 0.6279]], "relaxed_in": "r²SCAN+rVV10", "starting_structure": "a calculated one from the Materials Project"}, "values": {"electron_mass_mₑ": 14, "electron_masses_by_direction_mₑ": {"at 3° from [10−1]": 10, "along b": 14, "at 5° from [101]": 23}, "electron_mass_within_layers_mₑ": 13, "electron_density_of_states_mass_mₑ": 8.9, "effective_density_of_conduction_states_at_300_K_per_cm3": 6.7e+20, "conduction_bottom_at": "near k = (0.56, 0, −0.36)", "distance_to_the_next_conduction_band_of_its_spin_eV": 0.0, "distance_to_the_conduction_bottom_of_the_other_spin_eV": 1.86, "hole_mass_mₑ": 7.2, "hole_masses_by_direction_mₑ": {"along b": 5.0, "along c": 5.3, "normal to the bc plane": 35}, "hole_mass_within_layers_mₑ": 5.1, "hole_density_of_states_mass_mₑ": 10, "effective_density_of_valence_states_at_300_K_per_cm3": 8.3e+20, "valence_top_at": "near k = (0, 0.17, 0.33)", "distance_to_the_next_valence_band_of_its_spin_eV": 0.0, "distance_to_the_valence_top_of_the_other_spin_eV": 0.06}, "ground_state": {"method": "r²SCAN+rVV10", "program": "dft", "energy_above_hull_meV_per_atom": 55, "magnetic_order": "ferromagnetic", "kind_of_order_is_decided_in_this_method": false}, "notes_on_the_results": {"notes": ["HSE06 puts the valence top near k = (0.56, 0, −0.36), so the holes' masses may differ from these.", "The gap of these bands, 0.32 eV, is well under HSE06's, 0.94, but HSE06 can overstate the gaps of such compounds, so either may be the nearer.", "The real crystal may be a metal, without these band edges.", "The remaining notes are on the crystal's structure and ground state.", "The crystal lies 55 meV per atom above another structure of this formula, one from OQMD in space group C2/m.", "The magnetic order is undecided, since the lowest states are too close to rank with confidence.", "The ground state's band edges weren't searched for again with spin–orbit coupling, so its gap with that may be too wide.", "In r²SCAN+rVV10, a gap as narrow as this crystal's is often half the real one, or less."], "on_the_method": {"known_error": "We have no test on magnets or on bands as narrow as its electrons' and holes', whose masses depend strongly on the functional, and whose real carriers often hop as small polarons."}}, "run_times": {"this_property": ["r²SCAN+rVV10 single point with band energies, 8 runs (44 atoms, 72 k-points, spin-polarised): from 62 s (bands at 2 k-points) to 4.0 min (bands at 160 k-points) on 16 vCPUs (Intel Xeon), summing to 18 min.", "BoltzTraP2, band interpolation and Boltzmann transport (44 atoms, 21 bands, 476 irreducible k-points): 5 s on 4 vCPUs (AMD EPYC).", "Together these used 4.9 vCPU-hours."]}}